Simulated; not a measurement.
{"step": "cyclo[CH2CH2CHCHCH]* → CpH* + H*", "abbreviations": {"CpH": "cyclopentadiene, C5H6"}, "face": "Ir(211)", "about": "Part of a network of reactions for the thermal atomic layer deposition of Ir on itself. The slab was cut from the crystal at rev-vdW-DF2's lattice (a = 3.859 Å), and is 8.5 Å thick, with its lowest 50% of atoms held. It has (111) terraces three atoms wide, between (100) steps. In rev-vdW-DF2's tests of this slab with Cl, CO and an adatom, a finer k-mesh than the energies' moved an energy of adsorption by up to 0.008 eV (0.4%), a wider cell (where the site was the same) by 0.009 eV (0.5%), and more held layers by 0.02 eV (1.2%), where the percentages are of those energies' mean size.", "method": "Plane-wave PAW DFT in our DFT code. rev-vdW-DF2 made the structures and vibrations, from starts that learned potentials proposed, and r²SCAN+rVV10, optB88-vdW and RPBE are single points on those structures. optB88-vdW is close kin to rev-vdW-DF2, so their agreement shows little, and RPBE has no dispersion, so it binds large fragments too weakly. A star marks what is adsorbed. Each fragment is alone in its cell on a clean face, where a film that grows is crowded and rough. Energies are electronic, with no zero-point energy unless they say so. The slab is Ir72, with its lowest 36 atoms held, in a cell of 1.09 nm² by 25 Å, with a dipole correction. Its k-mesh is 2×2 shifted for structures and 3×3 shifted for energies, which are extrapolated from a Gaussian smearing of 0.2 eV. Each energy had a search for lower electronic states. rev-vdW-DF2's also tested for a magnet, and the other methods have spin only where it found one. Wavenumbers are with the slab held still, so by the reduced mass the stretch of a bond to one of its atoms is too low, by up to about half where that atom is much the lighter. Reactants and products are each at their lowest found, and apart, from runs that aren't among those timed here. Atoms count as bonded within 1.22 times the sum of their covalent radii plus 0.1 Å, and hollows of different stacking aren't told apart.", "search": "The learned potential PET-MAD began 18 scans and 40 guesses with the bonds half made, and refined the lowest, which it also tried at 24 other places. Another learned potential climbed from 32 copies of the lowest tops. DFT tried 1 of the lowest paths, and a lower one may exist. Moves between sites and conformers are taken to be faster than the step. One calculator jumped between all these structures, which is the likely cause of any warning on its trajectory's energy.", "known_errors": ["Against 15 barriers of small molecules on Ru, Rh, Ir and NiAl, derived from measurements (three are those of functionals that match molecular beams, one of them RPBE), the mean absolute error was 0.41 eV (46% of the mean size) in rev-vdW-DF2, 0.50 (55%) in r²SCAN+rVV10, 0.35 (39%) in optB88-vdW and 0.16 (18%) in RPBE. On average rev-vdW-DF2 put the 7 from the gas 0.56 eV (77%) too low, the 5 splittings on the surface 0.29 eV (31%) too low and the 3 recombinations 0.28 eV (22%) too high. In rev-vdW-DF2, 29 differences between them of over 0.2 eV (0.87 on average) were 58% off, and 86% had the right sign. So rev-vdW-DF2 missed our pass mark (0.2 eV and 25%, with differences under 50% off and 85% right in sign). RPBE met it. Trends between faces are barely tested. No measured case had a halogen, a precursor or a large ligand, or was on Mo or a silicide.", "A random 162 steps were searched again on PET-MAD alone, about three times as hard and from another seed. In rev-vdW-DF2 its top was over 0.1 eV lower (about 14% of a typical barrier) in 24, and that much higher in 11. Only 10 of the lower ones were converged saddles that lead to the products, and those were at most 0.5 eV lower.", "As a test of the program alone, VASP made r²SCAN+rVV10 single points on the same structures for 1099 steps of smaller fragments without spin. Its barriers differed from our DFT code's by a mean 0.004 eV (0.6% of their mean size), and by at most 0.03."], "outcome": "The top is a saddle that was converged on DFT's forces, with a negative curvature along its mode. DFT relaxations from its two sides gave the structures before and after it. Those could stop at 0.05 eV/Å, so either may be a shelf and no true minimum.", "top_above_the_reactants_eV": {"rev-vdW-DF2": 0.13, "r²SCAN+rVV10": 0.08, "optB88-vdW": 0.24, "RPBE": 0.26, "range": "0.18 eV, 101% of their mean size (0.16 eV without RPBE)"}, "reaction_energy_eV": {"rev-vdW-DF2": -0.79, "r²SCAN+rVV10": -0.91, "optB88-vdW": -0.7, "RPBE": -0.69, "range": "0.22 eV, 28% of their mean size (0.21 eV without RPBE)", "signs": "agree"}, "rates": {"about": "By transition-state theory, at kT/h over the highest in free energy of the top and the two sides, with no tunnelling, diffusion or count of equivalent paths. Where two fragments meet, a constant is per site, and is to be multiplied by both coverages. The adsorbate's atoms vibrate harmonically on a rigid slab, with imaginary modes and those under 50 cm⁻¹ raised to that, which understates the entropy of what is loosely bound.", "°C": [200, 300, 400], "forward": {"rev-vdW-DF2_zero_point_change_to_the_top_eV": -0.13, "rev-vdW-DF2_prefactor_over_the_top_at_300_°C_per_s": "1.2e+12", "log10_rate_constant_per_s": {"rev-vdW-DF2": [12.0, 12.0, 12.1], "r²SCAN+rVV10": [12.5, 12.4, 12.4], "optB88-vdW": [10.8, 11.0, 11.2], "RPBE": [10.6, 10.9, 11.1], "range": [1.9, 1.5, 1.3], "range_without_RPBE": [1.7, 1.4, 1.2]}}, "backward": {"rev-vdW-DF2_zero_point_change_to_the_top_eV": 0.0, "rev-vdW-DF2_prefactor_over_the_top_at_300_°C_per_s": "6.1e+12", "log10_rate_constant_per_s": {"rev-vdW-DF2": [3.0, 4.7, 5.9], "r²SCAN+rVV10": [2.2, 4.1, 5.4], "optB88-vdW": [2.8, 4.5, 5.8], "RPBE": [2.7, 4.5, 5.7], "range": [0.8, 0.6, 0.5], "range_without_RPBE": [0.8, 0.6, 0.5]}}}, "in_rev-vdW-DF2": {"apart": {"cyclo[CH2CH2CHCHCH]*": "C to 2 Ir; C to 1 Ir (×2)", "CpH*": "C to 1 Ir (×4)", "H*": "H to 2 Ir"}, "along_the_path": {"before": {"eV_against_the_top_on_the_structures_mesh": -0.02, "parting_C5–H6_Å": 1.24, "bonded": "C to 1 Ir (×4); H to 1 Ir"}, "top": {"eV_against_the_top_on_the_structures_mesh": 0.0, "parting_C5–H6_Å": 1.41, "bonded": "C to 1 Ir (×4); H to 1 Ir"}, "after": {"eV_against_the_top_on_the_structures_mesh": -0.49, "parting_C5–H6_Å": 2.31, "bonded": "C to 1 Ir (×4); H to 2 Ir"}}, "at_the_top": {"bonds_to_the_slab_Å": {"C1–Ir(s)": [2.19], "C3–Ir(s)": [2.14], "C5–Ir(s)": [2.28], "H6–Ir(s)": [1.74], "C11–Ir(s)": [2.15]}, "own_bonds_Å": {"C1–C3": 1.49, "C3–C5": 1.47, "C5–H6": 1.41, "C5–C8": 1.53, "C1–C11": 1.44, "C8–C11": 1.52}, "bader_charge_e": 0.01, "bader_charges_e": {"C1": -0.09, "C3": -0.09, "C5": -0.08, "C8": 0.05, "C11": -0.09}, "work_function_eV": {"clean": 5.53, "with_it": 4.51}, "d_band_centre_of_the_bonded_atoms_when_clean_eV": -1.9, "largest_move_of_a_slab_atom_Å": 0.12, "wavenumbers_cm-1": "579i 86 136 154 268 364 404 480 619 648 737 753 802 850 883 893 928 938 959 1021 1046 1090 1138 1202 1245 1266 1298 1356 1404 1695 2902 2946 3049 3069 3081 3099", "structure_Å": "C1 0.00 0.00 2.11; H2 -0.18 -1.01 2.48; C3 -1.06 1.04 2.11; H4 -2.00 0.89 2.64; C5 -0.39 2.36 2.07; H6 -0.37 2.97 0.81; H7 -0.87 3.20 2.59; C8 1.11 2.13 2.27; H9 1.35 2.38 3.32; H10 1.75 2.76 1.63; C11 1.29 0.64 2.06; H12 2.19 0.16 2.43; Ir(s) 0.81 -0.06 0.08; Ir(s) -1.35 1.72 0.11"}}, "run_times": ["a search for a fragment's poses with the learned potential PET-MAD (84 atoms): 735 s on 16 vCPUs (Intel Xeon).", "a search for a step's saddles with the learned potential PET-MAD (84 atoms): 970 s on 16 vCPUs (AMD EPYC).", "rev-vdW-DF2 search for a saddle and its ends in our DFT code, with the learned potential PET-MAD choosing the steps (84 atoms): 402 s on 16 vCPUs (AMD EPYC).", "rev-vdW-DF2 relaxation of a slab in our DFT code (72 atoms): 37 s on 16 vCPUs (AMD EPYC).", "rev-vdW-DF2 single point on a slab in our DFT code, with a search for lower electronic states, 3 runs (72 to 84 atoms): 23 to 888 s each on 16 vCPUs (AMD EPYC, Intel Xeon).", "r²SCAN+rVV10 single point on a slab in our DFT code, with a search for lower electronic states, 2 runs (72 to 84 atoms): 120 to 213 s each on 16 vCPUs (AMD EPYC).", "optB88-vdW single point on a slab in our DFT code, with a search for lower electronic states, 2 runs (72 to 84 atoms): 48 to 63 s each on 16 vCPUs (AMD EPYC).", "RPBE single point on a slab in our DFT code, with a search for lower electronic states, 2 runs (72 to 84 atoms): 37 to 50 s each on 16 vCPUs (AMD EPYC).", "searches for saddles and their ends with a learned potential, and not DFT (84 atoms): 29 s on one shared H100.", "rev-vdW-DF2 force constants of an adsorbate by finite differences in our DFT code, 2 runs (84 atoms): 824 to 1,865 s each on 16 vCPUs (AMD EPYC)."]}